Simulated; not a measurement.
{"formula": "Ta2MoCo9", "space_group": "P4/mmm", "property": "orbital make-up of the electronic states", "method": {"name": "r²SCAN, with Löwdin's projections of the states", "program": "our DFT code", "known_error": "In our tests on 61 crystals, our DFT code and VASP agreed within 0.05 eV on a centre and 1 point on a share nine times in ten, but another choice of orbitals often changes a share by 10 to 60% of itself, and typically moves a centre by 0.1 eV, or by 0.3 for an early metal's d and 0.7 for a metal's p."}, "notes": ["Our DFT code projects the states on free atoms' orbitals, made orthogonal by Löwdin's method, and our own script averages over energy, so counts and shares are approximate.", "A shell's centre is the mean energy of the middle 80% of its filled states, over all its element's atoms, and its marks are the means around their 10% and 90% points. Its count includes its share of the bonds, so a formally empty shell has one too.", "Energies are from the Fermi level, and states are counted down to −12 eV, or −17 for Ta 5d and Mo 4d. A shell may have gaps between its marks, so its centre is a mean and needn't be a level. Weight in a distant band can pull a mark far out, and the centre too.", "Densities of states are of both spins, and are converged to about 5%, except beside narrow peaks and in dips. Those at the Fermi level are averaged over about 0.1 eV, so beside a steep edge they take in its tail.", "The rest of the states lies in shells that aren't named, such as most elements' outer s, or in no orbital, as between the atoms. Most metals' empty p shells aren't projected on, so their neighbours' counts and shares take in part of that weight.", "These states are calculated without spin–orbit coupling, which would split Ta 5d.", "The remaining notes are on the crystal's structure and ground state.", "r²SCAN puts the magnetic metals Cr, Fe and Co too low in energy beside many of their compounds, so one that has been made can seem unstable, most of all where that element is among its competing phases.", "r²SCAN can give a metal moments that are too large, or that the real one lacks, and can choose the wrong order."], "caution": "The crystal's structure or ground state is in some doubt; see the notes after the results.", "structure": {"cell": {"a": 3.6, "c": 10.785}, "sites": [["Ta", "2g", 0, 0, 0.3325], ["Mo", "1a", 0, 0, 0], ["Co", "1c", 0.5, 0.5, 0], ["Co", "2e", 0, 0.5, 0.5], ["Co", "2h", 0.5, 0.5, 0.3307], ["Co", "4i", 0, 0.5, 0.161]], "relaxed_in": "r²SCAN", "starting_structure": "a calculated one from the Alexandria database"}, "values": {"filled_shells": {"Ta 5d": {"electrons_per_atom": 4.1, "centre_eV": -3.36, "lower_mark_eV": -5.2, "upper_mark_eV": -1.3}, "Mo 4d": {"electrons_per_atom": 5.3, "centre_eV": -3.65, "lower_mark_eV": -5.3, "upper_mark_eV": -1.4}, "Co 3d": {"electrons_per_atom": 7.9, "centre_eV": -2.0, "lower_mark_eV": -4.1, "upper_mark_eV": -0.5}}, "states_at_the_fermi_level_per_eV_per_atom": 0.48, "mean_states_per_eV_per_atom_in_ranges_from_the_fermi_level": {"−1.5 to 0 eV": 1.7, "−0.3 to 0 eV": 0.86, "0 to 0.3 eV": 0.31, "0 to 1.5 eV": 0.86}, "shares_at_the_fermi_level_percent": {"Co 3d": 86, "Ta 5d": 3, "Mo 4d": 2, "the rest": 8}, "states_at_the_fermi_level_per_eV_per_atom_of_its_element": {"Ta 5d": 0.081, "Mo 4d": 0.13, "Co 3d": 0.55}}, "ground_state": {"method": "r²SCAN", "program": "our DFT code", "energy_above_hull_meV_per_atom": 80, "magnetic_order": "ferromagnetic", "kind_of_order_is_decided_in_this_method": false}, "notes_on_the_results": {"notes": ["Within 1.5 eV of the Fermi level the density of states, per eV and atom and averaged over about 0.1 eV, is highest (2.11) at −1.45 eV. Within 1.5 eV of the Fermi level it is lowest (0.26) at +0.25 eV.", "The remaining notes are on the crystal's structure and ground state.", "The magnetic order is undecided, since the lowest states are too close to rank with confidence."]}, "run_times": {"this_property": ["Our DFT code, r²SCAN single point with density of states (12 atoms, 400 k-points, 1,944-point k-mesh for the density of states, spin-polarised): 84 s on 16 vCPUs (AMD EPYC)."]}}